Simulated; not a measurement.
{"formula": "Cs2Rb2ZnBi2", "space_group": "R-3m", "property": "orbital make-up of the electronic states", "method": {"name": "r²SCAN+rVV10, with Löwdin's projections of the states", "program": "our DFT code", "known_error": "In our tests on 61 crystals, our DFT code and VASP agreed within 0.05 eV on a centre and 1 point on a share nine times in ten, but another choice of orbitals often changes a share by 10 to 60% of itself, and typically moves a centre by 0.1 eV, or by 0.3 for an early metal's d and 0.7 for a metal's p."}, "notes": ["Our DFT code projects the states on free atoms' orbitals, made orthogonal by Löwdin's method, and our own script averages over energy, so counts and shares are approximate.", "A shell's centre is the mean energy of the middle 80% of its filled states, over all its element's atoms, and its marks are the means around their 10% and 90% points. Its count includes its share of the bonds, so a formally empty shell has one too.", "In our tests against measurement (in arXiv:1505.05245 and arXiv:2007.11150), r²SCAN put the d states of Zn and Cd 1.6 to 3.2 eV too high.", "Energies are from the valence-band top, and states are counted down to −17 eV. A shell may have gaps between its marks, so its centre is a mean and needn't be a level. Weight in a distant band can pull a mark far out, and the centre too.", "The shares of the highest filled and the lowest empty state are means over any states that are degenerate with them. Those within 0.3 eV can differ, since a flatter band nearby can outweigh that state.", "The empty d shell of Cs isn't projected on, so the other atoms' shares take in part of that weight.", "These states are calculated without spin–orbit coupling, which would split Bi 6p, Cs 5p and Rb 4p, and could mix or swap the make-up of the band edges.", "The remaining notes are on the crystal's structure and ground state.", "The ground state's two gaps alone don't show whether spin–orbit coupling has inverted the bands.", "Without spin–orbit coupling, the gap in r²SCAN+rVV10 of a compound of Pb, Bi or Po can be far wider than the real one, as it is in PbTe and Bi₂Te₃.", "With spin–orbit coupling a gap in r²SCAN+rVV10 is usually too narrow, unless the bands are inverted, so it needn't be nearer the real one than the gap without."], "caution": "Some of these results are doubtful; see the notes after them.", "structure": {"cell": {"a": 6.329, "c": 31.118}, "sites": [["Cs", "6c", 0, 0, 0.2062], ["Rb", "6c", 0, 0, 0.3724], ["Zn", "3a", 0, 0, 0], ["Bi", "6c", 0, 0, 0.0817]], "relaxed_in": "r²SCAN+rVV10", "starting_structure": "a calculated one from the Open Quantum Materials Database"}, "values": {"filled_shells": {"Cs 5p": {"electrons_per_atom": 6.0, "centre_eV": -9.57, "lower_mark_eV": -10.0, "upper_mark_eV": -9.3}, "Rb 4p": {"electrons_per_atom": 6.0, "centre_eV": -12.22, "lower_mark_eV": -12.3, "upper_mark_eV": -12.1}, "Zn 3d": {"electrons_per_atom": 10.0, "centre_eV": -6.91, "lower_mark_eV": -7.0, "upper_mark_eV": -6.8}, "Bi 6s": {"electrons_per_atom": 1.8, "centre_eV": -9.71, "lower_mark_eV": -10.3, "upper_mark_eV": -7.8}, "Bi 6p": {"electrons_per_atom": 4.6, "centre_eV": -0.77, "lower_mark_eV": -2.5, "upper_mark_eV": -0.2}}, "shares_within_0.3_eV_of_the_valence_band_top_percent": {"Bi 6p": 91, "Zn 3d": 1, "the rest": 8}, "shares_within_0.3_eV_of_the_conduction_band_bottom_percent": {"Bi 6s": 15, "Bi 6p": 10, "Zn 3d": 1, "the rest": 74}, "shares_of_the_highest_filled_state_percent": {"Bi 6p": 95, "Zn 3d": 1, "the rest": 5}, "shares_of_the_lowest_empty_state_percent": {"Bi 6s": 17, "Bi 6p": 5, "Zn 3d": 1, "the rest": 78}}, "ground_state": {"method": "r²SCAN+rVV10", "program": "our DFT code", "energy_above_hull_meV_per_atom": 16, "magnetic_order": "none"}, "notes_on_the_results": {"notes": ["The highest energy at which Cs 5p holds most of the states is −9.07 eV, and the next band begins 2.10 eV above that. The highest energy at which Rb 4p holds most of the states is −12.12 eV, and the next band begins 1.80 eV above that.", "The rest of the states lies in shells that aren't named, such as most elements' outer s, or in no orbital, as between the atoms. At the conduction-band bottom it is so large that the named shells are a poor description. Most metals' empty p shells aren't projected on, so their neighbours' counts and shares take in part of that weight."]}, "run_times": {"this_property": ["Our DFT code, r²SCAN+rVV10 single point with density of states (7 atoms, 6×6×6 k-mesh, 11×11×11 k-mesh for the density of states): 27 s on 16 vCPUs (Intel Xeon)."]}}